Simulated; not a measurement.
{"series": "On α-AlF₃(01-12) at its sixfold site, Al(CH₃)₃ hands one CH₃ after another to one Al atom", "what_changes": "the number that the atom has already", "about": "These values are gathered from the members' own records, and the series may have further members that aren't given here. A pair of members is compared in the methods that have both. The methods disagree on it if two put it in opposite orders, each by more than any stated margin, and it's otherwise too close to tell if one is within that margin. Signs are counted likewise. A percentage is null where the mean size is within the margin. Agreement between methods doesn't show that they're right.", "quantities": [{"quantity": "the barrier from the lowest earlier minimum on the surface to the saddle, in eV"}, {"quantity": "the saddle's energy from the gas, in eV"}, {"quantity": "the adsorption energy, in eV", "methods_and_checks": ["A model of a step in thermal atomic layer etching. Materials and reagents are varied systematically, so this pair needn't be a known or workable etch. A star marks what is bound to the surface. Each gas is the one written molecule, though some would condense or form dimers, as those of Al and Ga do strongly. Plane-wave PAW DFT on slabs in the DFT code, with no zero-point terms. A learned potential proposed the structures, r²SCAN+rVV10 converged them, and any other method is a single point on those. This sort missed our check against the temperatures at which chlorosilanes begin to exchange Cl for F on fluoride powders, which tests only an order. Over 14 cases, the path's highest point over the free reagent in r²SCAN+rVV10 put 16 of 22 like pairs (73%) in the measured order, where the mark was 75% and chance gives 50%. No other reagent or sort of surface was tested. Si(CH₃)₄, which doesn't react, lay above SiCl₄ on 5 of the 5 fluorides that have both values, where the mark was 5 of 6. No single step's measured barrier was found. RPBE has no dispersion term, so can put a state that dispersion binds, as it does a large adsorbed molecule, far too high. The methods' agreement is therefore also counted without it. A search with twice the effort and another seed led DFT to a highest saddle or a product over 0.1 eV lower in 8 of 28 repeated cases (by up to 1.19 eV), and to another sort of outcome in 3. On bare oxides alone, it found a lower one in 4 of 7. "], "agreement": {"margin": 0.03, "all methods but RPBE": {"on_each_pair's_order": {"agree": 3, "disagree": 0}}, "all methods": {"on_each_pair's_order": {"agree": 3, "disagree": 0}}, "HSE06-D3(BJ) against r²SCAN+rVV10": {"on_each_pair's_order": {"agree": 3, "disagree": 0}, "mean_difference": 0.11, "mean_absolute_difference_as_percent_of_the_mean_size": 5.9}, "rev-vdW-DF2 against r²SCAN+rVV10": {"on_each_pair's_order": {"agree": 3, "disagree": 0}, "mean_difference": 0.32, "mean_absolute_difference_as_percent_of_the_mean_size": 17.0}, "ωB97M-V against r²SCAN+rVV10": {"on_each_pair's_order": {"agree": 3, "disagree": 0}, "mean_difference": 0.0733, "mean_absolute_difference_as_percent_of_the_mean_size": 3.9}, "RPBE against r²SCAN+rVV10": {"on_each_pair's_order": {"agree": 3, "disagree": 0}, "mean_difference": 1.34, "mean_absolute_difference_as_percent_of_the_mean_size": 71.5}}}, {"quantity": "the reaction energy, in eV", "methods_and_checks": ["A model of a step in thermal atomic layer etching. Materials and reagents are varied systematically, so this pair needn't be a known or workable etch. A star marks what is bound to the surface. Each gas is the one written molecule, though some would condense or form dimers, as those of Al and Ga do strongly. Plane-wave PAW DFT on slabs in the DFT code, with no zero-point terms. A learned potential proposed the structures, r²SCAN+rVV10 converged them, and any other method is a single point on those. This sort missed our check against the temperatures at which chlorosilanes begin to exchange Cl for F on fluoride powders, which tests only an order. Over 14 cases, the path's highest point over the free reagent in r²SCAN+rVV10 put 16 of 22 like pairs (73%) in the measured order, where the mark was 75% and chance gives 50%. No other reagent or sort of surface was tested. Si(CH₃)₄, which doesn't react, lay above SiCl₄ on 5 of the 5 fluorides that have both values, where the mark was 5 of 6. No single step's measured barrier was found. RPBE has no dispersion term, so can put a state that dispersion binds, as it does a large adsorbed molecule, far too high. The methods' agreement is therefore also counted without it. A search with twice the effort and another seed led DFT to a highest saddle or a product over 0.1 eV lower in 8 of 28 repeated cases (by up to 1.19 eV), and to another sort of outcome in 3. On bare oxides alone, it found a lower one in 4 of 7. "], "agreement": {"margin": 0.03, "all methods but RPBE": {"on_each_pair's_order": {"agree": 3, "disagree": 0}}, "all methods": {"on_each_pair's_order": {"agree": 3, "disagree": 0}}, "HSE06-D3(BJ) against r²SCAN+rVV10": {"on_each_pair's_order": {"agree": 3, "disagree": 0}, "mean_difference": -0.0333, "mean_absolute_difference_as_percent_of_the_mean_size": 7.2}, "rev-vdW-DF2 against r²SCAN+rVV10": {"on_each_pair's_order": {"agree": 3, "disagree": 0}, "mean_difference": -0.09, "mean_absolute_difference_as_percent_of_the_mean_size": 19.4}, "ωB97M-V against r²SCAN+rVV10": {"on_each_pair's_order": {"agree": 3, "disagree": 0}, "mean_difference": -0.0233, "mean_absolute_difference_as_percent_of_the_mean_size": 9.4}, "RPBE against r²SCAN+rVV10": {"on_each_pair's_order": {"agree": 3, "disagree": 0}, "mean_difference": 0.03, "mean_absolute_difference_as_percent_of_the_mean_size": 7.9}}}]}